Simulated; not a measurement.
{"material": "amorphous SiO₂/largely crystalline HfO₂ with an oxide layer of 75% Sc and 25% P", "family": "dipole layers between amorphous silica and largely crystalline hafnia", "design": {"dopant": "P", "codopant": "Sc", "share": 75}, "added_cations_1e14_per_cm2": {"P": 1.81, "Sc": 5.44}, "method": "Learned potentials made this structure. NEP89 quenched the two films, and PET-MAD relaxed them, and then, with every mass set to 25 u, melted the middle of the stack at 5000 K, held it at 3200 K for 4.5 ps, cooled it to 1400 K in 9 ps and then to 100 K, and relaxed it. r²SCAN at 500 eV (PAW, Γ point, dipole correction) then relaxed it for up to 12 steps, towards 0.12 eV/Å. Atoms tagged 0 stayed where the potentials put them, and those tagged 2 moved as one body. The undoped stacks' and crystalline oxides' values were calculated beforehand in the DFT code, with the same PAW files. A threshold shift is the vacuum step of a blank, which is the same stack with a layer of HfO₂, less this stack's. In trials with P alone, no chain of bonds joined the silica to the hafnia in 3 of 16 cells. The shift of such a cell is that of two separate faces with the oxide between them, and not of a bonded gate stack.", "check_against_measurements": "This method missed its check: for six elements, differences between mean shifts were 0.32 V off, where 0.25 was allowed and predicting no change gives 0.44. That supports a large change's direction, and not its size. The other quantities are unchecked. No measured shift was compared for P. Measured with Sc alone, in other stacks: −0.05 V for a whole film of its oxide, with fixed charge taken out (Adachi et al., ECS Transactions 11(4), 157, 2007).", "limits": "There is no silicon channel, gate metal or fixed charge, and the layer was put at the interface by hand. The potentials have no explicit long-range electrostatics. PET-MAD's energies favour large dipoles more than r²SCAN's do, so it probably exaggerates differences between layers. The slab's free faces can set its gap. The melt's height is fixed by an assumed volume for each oxide, which the added thickness mostly repeats.", "note": "This is one small glass. Its step scatters from glass to glass by 0.6 to 1.2 V, depending on the layer, so only the mean of many is a prediction. A state's shares are as the DFT code divides it among the atoms, and another division would give other shares.", "zero_of_the_shifts": "The blank only adds HfO₂ to HfO₂, which should shift nothing, yet its vacuum step lies 0.26 ± 0.05 V from that of the stack with no layer, for an unknown cause. So the zero of these shifts is unsure by about that much, and those from the blank were mostly more negative than the measured ones. This layer's mean shift is negative from the blank and positive from the stack with no layer, so the calculation doesn't show which way it moves a threshold.", "threshold_shift_of_all_cells_V": {"mean": -0.219, "standard_error": 0.077, "cells": 128, "mean_from_the_stack_with_no_layer": 0.046}, "r2SCAN": {"vacuum_step_hafnia_less_silica_eV": -0.973, "slab_gap_eV": 4.472, "highest_filled_state_shares": {"O": 0.94, "Si": 0.0, "Hf": 0.05, "Sc": 0.01, "P": 0.0}, "lowest_empty_state_shares": {"O": 0.39, "Si": 0.0, "Hf": 0.6, "Sc": 0.01, "P": 0.0}, "threshold_shift_V": -0.707, "largest_force_left_eV_per_angstrom": 0.065, "dopants": {"P": {"effective_coordination_number": 3.88, "oxygen_bond_angstrom": 1.537, "share_of_its_oxygens_on_Si": 0.38, "share_of_its_oxygens_on_Hf": 0.5}, "Sc": {"effective_coordination_number": 4.63, "oxygen_bond_angstrom": 2.055, "share_of_its_oxygens_on_Si": 0.46, "share_of_its_oxygens_on_Hf": 0.64}}, "Si_O_Si_bridges": 40, "oxygens_on_one_Si": 16, "O_O_bonds": 0}, "structure_from_the_learned_potentials": {"cell_angstrom": [10.5, 10.5, 29.0], "elements": "O O Si O O Si O Si Si O O O Si O O O O O O O O O O Si O O O O O Si Si O Si Si O O O O Si O O O O Si Si O Si Si Si O O Si Si O Si O O O Si O O O Si O Si O O Si O O O Si O O Hf O O O Hf O Hf O O O O O O Hf O O Hf O O O O O Hf O Hf O Hf O Hf O Hf Hf O Hf Hf Hf O Hf O O Hf O O Hf O Hf O Hf O O O O O O O O Hf Hf O Hf O O O O Hf O Hf O O O Sc O Sc P O O O Sc O P O Sc Sc O O O O O O Sc O O", "tags": "1011100100000111101111000110011001011110001000101000001011010010000110101212212112111221121111211222112222122221212121221122122111121112222112121111111111111111111111", "positions_angstrom": [[6.654, 6.987, 10.913], [4.267, 9.809, 8.657], [2.775, 1.329, 11.615], [0.917, 5.078, 11.797], [7.728, 5.71, 12.913], [1.011, 0.326, 6.61], [6.202, 9.382, 6.737], [7.84, 0.126, 12.058], [4.406, 6.244, 7.079], [1.91, 1.123, 5.508], [3.037, 5.492, 7.469], [6.726, 3.792, 5.049], [10.164, 8.204, 6.497], [1.196, 6.532, 9.733], [10.038, 8.036, 16.064], [3.204, 10.365, 12.232], [8.789, 3.746, 11.136], [7.624, 4.59, 7.467], [2.365, 8.996, 10.135], [6.984, 10.06, 13.269], [3.702, 2.621, 11.893], [2.697, 1.095, 10.012], [8.337, 10.475, 7.727], [10.288, 6.881, 9.039], [7.386, 8.302, 8.776], [1.699, 4.015, 9.19], [8.099, 9.354, 11.042], [5.408, 3.419, 7.331], [9.9, 5.67, 8.033], [2.294, 9.059, 11.741], [6.318, 6.166, 12.318], [10.489, 1.35, 7.315], [3.357, 1.663, 6.035], [1.746, 5.14, 10.379], [8.288, 2.269, 6.396], [9.482, 5.363, 15.758], [3.311, 5.091, 10.804], [2.123, 5.488, 15.367], [7.761, 7.968, 10.293], [9.252, 4.658, 5.545], [2.946, 2.609, 7.316], [0.332, 9.541, 5.884], [2.842, 0.12, 16.581], [2.288, 4.052, 7.644], [7.985, 3.82, 6.077], [8.599, 2.178, 9.031], [7.826, 2.76, 10.333], [4.647, 9.438, 7.116], [2.79, 10.205, 9.161], [0.233, 6.815, 5.862], [1.908, 10.267, 7.834], [6.268, 4.406, 8.32], [8.918, 1.454, 7.634], [4.84, 5.424, 5.713], [3.303, 4.414, 15.003], [10.433, 8.205, 8.111], [3.248, 4.678, 13.377], [6.548, 3.642, 9.72], [7.622, 9.087, 7.391], [9.177, 7.019, 10.271], [4.16, 0.255, 6.263], [5.475, 5.844, 8.287], [9.352, 6.861, 15.134], [4.175, 7.852, 6.869], [10.364, 5.351, 6.5], [8.543, 8.26, 6.338], [1.026, 4.237, 6.643], [3.99, 4.239, 11.989], [5.498, 4.757, 12.069], [4.233, 2.712, 5.119], [7.338, 1.453, 11.231], [5.255, 3.833, 5.734], [2.845, 6.333, 18.098], [6.708, 0.816, 23.891], [9.2, 4.621, 17.589], [6.711, 4.316, 23.9], [1.456, 0.814, 23.891], [1.049, 8.864, 18.044], [2.752, 9.557, 23.522], [0.708, 9.572, 11.98], [1.275, 6.049, 19.767], [9.478, 2.564, 22.132], [8.076, 7.939, 19.854], [2.938, 2.922, 15.388], [5.218, 7.77, 16.004], [9.149, 7.816, 23.943], [6.756, 6.063, 21.939], [7.098, 6.22, 19.694], [8.041, 4.323, 19.372], [6.753, 9.566, 21.934], [4.181, 6.086, 19.682], [3.405, 10.158, 19.458], [5.509, 7.49, 20.347], [8.079, 6.401, 17.789], [6.757, 2.573, 21.937], [5.598, 6.05, 18.239], [2.022, 1.884, 16.815], [1.504, 6.06, 21.939], [2.755, 2.56, 23.525], [6.708, 7.817, 23.892], [9.743, 1.133, 18.471], [0.301, 4.298, 20.356], [8.004, 9.563, 23.517], [4.224, 9.559, 22.132], [0.09, 0.814, 22.417], [8.005, 2.562, 23.521], [0.029, 5.972, 18.238], [8.005, 6.063, 23.524], [2.753, 6.058, 23.526], [0.09, 7.813, 22.418], [3.898, 7.81, 23.949], [6.763, 2.76, 19.867], [3.903, 4.309, 23.951], [4.566, 5.17, 15.69], [5.339, 7.811, 22.421], [0.618, 0.887, 20.022], [4.227, 6.061, 22.138], [1.135, 9.437, 16.113], [1.456, 7.81, 23.894], [0.093, 4.314, 22.422], [2.8, 4.576, 20.001], [1.833, 9.246, 19.874], [9.149, 0.811, 23.942], [9.476, 9.564, 22.126], [3.065, 2.193, 18.461], [3.897, 0.805, 23.944], [1.507, 2.57, 21.938], [2.272, 8.033, 15.221], [6.095, 9.78, 18.219], [8.192, 1.287, 19.822], [7.259, 9.842, 19.718], [5.344, 4.313, 22.425], [5.547, 4.452, 20.323], [1.706, 2.872, 19.846], [5.648, 0.983, 20.242], [4.229, 2.563, 22.138], [1.503, 9.561, 21.935], [9.152, 4.311, 23.945], [5.338, 0.811, 22.419], [0.202, 7.764, 20.272], [3.449, 6.878, 16.319], [1.46, 4.313, 23.899], [0.532, 2.956, 18.105], [9.477, 6.063, 22.135], [9.595, 7.89, 18.338], [0.672, 0.045, 14.274], [6.48, 6.132, 16.424], [7.07, 2.634, 16.702], [9.381, 0.632, 12.57], [6.756, 1.789, 15.55], [2.53, 7.679, 12.438], [1.619, 6.382, 13.547], [7.758, 7.309, 15.113], [0.353, 0.316, 12.84], [10.143, 6.733, 13.676], [6.297, 8.54, 14.419], [4.634, 0.574, 18.363], [1.23, 1.511, 12.273], [0.306, 0.748, 16.767], [5.536, 7.202, 13.254], [8.547, 2.472, 17.322], [6.093, 2.372, 17.927], [7.166, 4.179, 16.521], [9.349, 5.398, 11.964], [2.778, 7.503, 20.244], [8.933, 9.832, 18.389]]}, "structure_after_r2SCAN": {"cell_angstrom": [10.5, 10.5, 29.0], "elements": "O O Si O O Si O Si Si O O O Si O O O O O O O O O O Si O O O O O Si Si O Si Si O O O O Si O O O O Si Si O Si Si Si O O Si Si O Si O O O Si O O O Si O Si O O Si O O O Si O O Hf O O O Hf O Hf O O O O O O Hf O O Hf O O O O O Hf O Hf O Hf O Hf O Hf Hf O Hf Hf Hf O Hf O O Hf O O Hf O Hf O Hf O O O O O O O O Hf Hf O Hf O O O O Hf O Hf O O O Sc O Sc P O O O Sc O P O Sc Sc O O O O O O Sc O O", "tags": "1011100100000111101111000110011001011110001000101000001011010010000110101212212112111221121111211222112222122221212121221122122111121112222112121111111111111111111111", "positions_angstrom": [[6.679, 7.03, 10.925], [4.267, 9.809, 8.657], [2.812, 1.398, 11.583], [0.924, 5.139, 11.794], [7.74, 5.76, 12.932], [1.011, 0.326, 6.61], [6.202, 9.382, 6.737], [7.875, 0.177, 12.023], [4.406, 6.244, 7.079], [1.91, 1.123, 5.508], [3.037, 5.492, 7.469], [6.726, 3.792, 5.049], [10.164, 8.204, 6.497], [1.21, 6.548, 9.706], [9.994, 8.245, 16.039], [3.248, 10.444, 12.215], [8.796, 3.799, 11.104], [7.624, 4.59, 7.467], [2.342, 9.058, 10.152], [7.026, 10.143, 13.246], [3.709, 2.702, 11.882], [2.75, 1.143, 9.981], [8.337, 10.475, 7.727], [10.288, 6.881, 9.039], [7.386, 8.302, 8.776], [1.708, 4.028, 9.195], [8.136, 9.394, 11.02], [5.408, 3.419, 7.331], [9.9, 5.67, 8.033], [2.343, 9.127, 11.76], [6.334, 6.218, 12.33], [10.489, 1.35, 7.315], [3.357, 1.663, 6.035], [1.753, 5.168, 10.377], [8.288, 2.269, 6.396], [9.49, 5.558, 15.785], [3.32, 5.145, 10.788], [2.124, 5.654, 15.338], [7.782, 8.0, 10.296], [9.252, 4.658, 5.545], [2.946, 2.609, 7.316], [0.332, 9.541, 5.884], [2.775, 0.35, 16.577], [2.288, 4.052, 7.644], [7.985, 3.82, 6.077], [8.599, 2.178, 9.031], [7.835, 2.79, 10.323], [4.647, 9.438, 7.116], [2.797, 10.235, 9.16], [0.233, 6.815, 5.862], [1.908, 10.267, 7.834], [6.268, 4.406, 8.32], [8.918, 1.454, 7.634], [4.84, 5.424, 5.713], [3.314, 4.578, 14.999], [10.433, 8.205, 8.111], [3.273, 4.793, 13.369], [6.548, 3.653, 9.717], [7.622, 9.087, 7.391], [9.188, 7.039, 10.27], [4.16, 0.255, 6.263], [5.475, 5.844, 8.287], [9.342, 7.038, 15.129], [4.175, 7.852, 6.869], [10.364, 5.351, 6.5], [8.543, 8.26, 6.338], [1.026, 4.237, 6.643], [4.004, 4.32, 11.99], [5.518, 4.817, 12.054], [4.233, 2.712, 5.119], [7.343, 1.494, 11.214], [5.255, 3.833, 5.734], [2.799, 6.592, 18.088], [6.664, 1.096, 23.898], [9.186, 4.834, 17.614], [6.667, 4.595, 23.908], [1.413, 1.094, 23.898], [0.989, 9.099, 18.049], [2.708, 9.836, 23.529], [0.762, 9.605, 12.069], [1.223, 6.323, 19.773], [9.434, 2.843, 22.139], [8.025, 8.191, 19.858], [2.904, 3.102, 15.392], [5.189, 7.957, 15.967], [9.106, 8.095, 23.95], [6.712, 6.342, 21.946], [7.048, 6.474, 19.702], [8.001, 4.57, 19.382], [6.709, 9.845, 21.941], [4.126, 6.356, 19.679], [3.332, 10.442, 19.472], [5.466, 7.75, 20.352], [8.04, 6.639, 17.796], [6.713, 2.852, 21.944], [5.552, 6.311, 18.245], [1.954, 2.106, 16.821], [1.461, 6.34, 21.946], [2.711, 2.839, 23.532], [6.665, 8.097, 23.899], [9.676, 1.37, 18.475], [0.25, 4.571, 20.358], [7.96, 9.842, 23.524], [4.181, 9.838, 22.139], [0.047, 1.093, 22.424], [7.961, 2.841, 23.528], [-0.022, 6.221, 18.249], [7.961, 6.342, 23.531], [2.71, 6.337, 23.534], [0.046, 8.092, 22.425], [3.854, 8.089, 23.956], [6.722, 3.026, 19.883], [3.859, 4.588, 23.958], [4.549, 5.349, 15.706], [5.295, 8.09, 22.428], [0.563, 1.16, 20.028], [4.183, 6.34, 22.145], [1.097, 9.651, 16.127], [1.413, 8.089, 23.901], [0.05, 4.593, 22.429], [2.752, 4.836, 19.996], [1.768, 9.518, 19.881], [9.105, 1.09, 23.95], [9.432, 9.844, 22.133], [2.988, 2.446, 18.458], [3.853, 1.084, 23.952], [1.463, 2.849, 21.945], [2.22, 8.217, 15.227], [6.038, 10.05, 18.248], [8.139, 1.546, 19.833], [7.205, 10.098, 19.733], [5.3, 4.592, 22.432], [5.516, 4.728, 20.332], [1.64, 3.145, 19.85], [5.588, 1.262, 20.253], [4.186, 2.842, 22.145], [1.459, 9.84, 21.942], [9.109, 4.59, 23.952], [5.295, 1.09, 22.426], [0.147, 8.031, 20.278], [3.42, 7.067, 16.305], [1.416, 4.592, 23.907], [0.45, 3.216, 18.102], [9.433, 6.342, 22.142], [9.527, 8.134, 18.342], [0.651, 0.248, 14.283], [6.458, 6.352, 16.452], [7.008, 2.881, 16.708], [9.417, 0.696, 12.495], [6.645, 2.066, 15.552], [2.618, 7.745, 12.438], [1.604, 6.53, 13.555], [7.743, 7.455, 15.076], [0.38, 0.405, 12.824], [10.135, 6.872, 13.67], [6.273, 8.652, 14.379], [4.583, 0.855, 18.4], [1.254, 1.57, 12.206], [0.25, 0.961, 16.779], [5.547, 7.264, 13.245], [8.483, 2.674, 17.304], [6.04, 2.643, 17.942], [7.15, 4.421, 16.538], [9.356, 5.422, 11.995], [2.73, 7.779, 20.225], [8.869, 10.077, 18.403]]}, "run_times": ["melt and quench of 2 cells with the learned potential PET-MAD, 64 runs (166 atoms): 2,189 to 5,757 s each on 4 vCPUs (AMD EPYC, Intel Xeon).", "r²SCAN relaxation, 128 runs (166 atoms): 149 to 872 s each on 16 vCPUs (AMD EPYC, Intel Xeon).", "HSE06 single point, 4 runs (166 atoms): 520 to 951 s each on 16 vCPUs (AMD EPYC, Intel Xeon)."]}